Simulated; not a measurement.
{"formula": "Zr4PdAl", "space_group": "I422", "property": "electric field gradients and quadrupole couplings", "method": {"name": "r²SCAN", "program": "our DFT code", "known_error": "In our tests on 74 crystals, 83 quadrupole couplings of various elements lay typically 10% from the measured ones, and within 25% four times in five, though small ones can be far off."}, "notes": ["The gradients are for atoms at rest. Vzz is the tensor's principal value of largest size. A coupling is the size of eQVzz/h, for the isotope's tabulated quadrupole moment Q (Stone, IAEA, INDC(NDS)-0833, 2021).", "The gradient at Pd is what is left of large parts that cancel. In our repeats of gradients over 0.3 × 10²¹ V/m² that passed our other checks, our DFT code's and VASP's sizes differed by over a quarter at 3 of 36 sites of Pd and 12 of 55 of Pt."], "caution": "Some of these results are doubtful; see the notes after them.", "structure": {"cell": {"a": 6.872, "c": 5.205}, "sites": [["Zr", "8j", 0.3459, 0.8459, 0.25], ["Pd", "2a", 0, 0, 0], ["Al", "2b", 0, 0, 0.5]], "relaxed_in": "r²SCAN", "starting_structure": "a calculated one from the Alexandria database"}, "values": {"sites": {"Zr": {"Vzz_1e21_V_per_m2": -7.52, "asymmetry": 0.17, "isotope": "91Zr", "quadrupole_coupling_size_MHz": 32.0, "highest_NQR_line_MHz": 9.54}, "Pd": {"Vzz_1e21_V_per_m2": -1.91, "asymmetry": 0.0, "isotope": "105Pd", "quadrupole_coupling_size_MHz": 30.5, "highest_NQR_line_MHz": 9.16}, "Al": {"Vzz_1e21_V_per_m2": 1.52, "asymmetry": 0.0, "Vzz_axis": "along c (towards a neighbouring Pd)", "isotope": "27Al", "quadrupole_coupling_size_MHz": 5.37, "highest_NQR_line_MHz": 1.61}}}, "ground_state": {"method": "r²SCAN", "program": "our DFT code", "energy_above_hull_meV_per_atom": 37, "magnetic_order": "none"}, "notes_on_the_results": {"notes": ["By Löwdin's projections, Al's p orbital along the axis of Vzz holds 0.84 electrons, and the two across it 0.93 each on average. These counts move charge from anions to cations, so they compare only between sites with like neighbours, and to about 0.03 electron. In our tests an imbalance of under 0.2 electron followed the gradient poorly.", "At Zr and Pd, a coarser mesh of k-points may change the gradient by up to a quarter, or by 0.04 × 10²¹ V/m² where it is small."]}, "run_times": {"this_property": ["Our DFT code, r²SCAN single point with electric field gradients (6 atoms, 16×16×16 k-mesh): 15 s on 16 vCPUs (AMD EPYC).", "Our DFT code, r²SCAN single point with electric field gradients (6 atoms, 1,536 k-points): 22 s on 4 vCPUs (AMD EPYC).", "Our DFT code, r²SCAN single point (6 atoms, 720 k-points): 15 s on 4 vCPUs (AMD EPYC).", "Together these used 6.5 vCPU-minutes."]}}